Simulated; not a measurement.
{"formula": "LiCl", "space_group": "P6_3mc", "property": "relaxed structure and formation energy", "method": {"name": "r²SCAN", "program": "dft", "known_error": "On oxides and halides in our tests, it missed measured formation enthalpies by 0.07 eV per atom and volumes by 1% on average. Its competing phases and elements may have used one too. Put on one zero, their energies agreed within 0.13 meV per atom in nine of ten, but about one magnetic run in fifty ended in another state."}, "notes": ["A learned potential took the relaxation's first steps, and DFT finished it. No distortion of lower symmetry was looked for, except any that an order of spins or orbitals brings, so the crystal may be unstable against one.", "The hull is built from a list of measured and predicted phases of these elements, in the same method. Most of those were relaxed by a learned potential and then loosely by DFT, which in a few left the potential's cell as it was.", "The formation energy is relative to bcc Li and Cl₂ molecules.", "The relaxed crystal is itself among the listed phases, one from the Materials Project.", "The gap of a halide in r²SCAN is typically 25 to 35% too narrow, by our tests."], "values": {"formation_energy_eV_per_atom": -2.069, "energy_above_hull_meV_per_atom": 0, "cohesive_energy_eV_per_atom": 3.51, "band_gap_eV": 6.68, "gap_is_direct": true, "least_direct_gap_eV": 6.68, "density_g_per_cm3": 1.72, "volume_Å3_per_atom": 20.45, "magnetic_order": "none", "dimensions_of_bonding": 3, "is_polar": true, "nearest_neighbours_Å": {"Li–Cl": 2.37}, "neighbours": {"Li": "4 Cl at 2.37 Å [LiCl₄ tetrahedron]", "Cl": "4 Li at 2.37 Å"}, "shortest_distances_of_other_pairs_Å": {"Li–Li": 3.84}, "lowest_mixture_of_other_formulas": [{"formula": "Cl2", "space_group": "Cmce", "share_of_atoms": 0.5, "formation_energy_eV_per_atom": -0.108, "structure_is_from": "the Materials Project"}, {"formula": "Li", "share_of_atoms": 0.5}], "energy_above_that_mixture_meV_per_atom": -2016}, "measured": ["Measured on LiCl (Fm-3m): band gap 9.4 eV.", "Measured on LiCl (phase not stated): band gap 9.4 eV (minimum gap).", "Measured on LiCl (rock-salt, Fm-3m): band gap 9.5 eV (approximate).", "Measured on LiCl (Fm-3m): cohesive energy 689.66 kJ/mol, or 3.5739 eV per atom (298.15 K, atomisation enthalpy at 298 K).", "Measured on LiCl (Fm-3m): cohesive energy 3.5739 eV per atom (298.15 K, atomisation enthalpy at 298 K).", "Measured on LiCl (Fm-3m): cohesive energy 682 kJ/mol, or 3.53 eV per atom (heats of formation).", "Measured on LiCl (cubic, Fm-3m): density 2.07 g/cm³ (298 K).", "Measured on LiCl (Fm-3m): density 2.07 g/cm³ (theoretical density).", "Measured on LiCl (Fm-3m): density 2.1 g/cm³ (given as relative density).", "Measured on LiCl (Fm-3m): formation enthalpy -408 kJ/mol (298 K).", "Measured on LiCl (cubic, Fm-3m): formation enthalpy -408.4 kJ/mol, or -2.116 eV/atom (298 K).", "Measured on LiCl (Fm-3m): formation enthalpy -405 kJ/mol (298 K).", "Measured on LiCl (Fm-3m): volume 17.00 Å³/atom (diffraction)."], "structure": {"cell": {"a": 3.895, "c": 6.227}, "sites": [["Li", "2b", "1/3", "2/3", 0], ["Cl", "2b", "1/3", "2/3", 0.3811]], "relaxed_in": "r²SCAN", "before_relaxation": {"source": "a calculated one from the Materials Cloud three-dimensional crystals database, as copied in the data set Massive Atomic Diversity", "space_group": "P6_3mc", "cell": {"a": 3.876, "c": 6.188}, "sites": [["Li", "2b", "1/3", "2/3", 0], ["Cl", "2b", "1/3", "2/3", 0.3817]]}}, "notes_on_the_results": {"notes": ["Through its 4 Cl, Li shares corners with 12 Li (Li–Cl–Li 108 to 111°).", "Another structure of this formula, a measured one (COD 1010326) in space group Fm-3m, lies 1 meV per atom below the crystal, which counts as a tie, and its volume is about 18% smaller.", "No moments survive from a start with parallel spins.", "The band gap is direct, at Γ."]}, "run_times": {"relaxation_and_ground_state": ["r²SCAN single point, 2 runs (4 atoms): 4 s (600 k-points) and 7 s (144 k-points, spin-polarised) on 4 vCPUs.", "r²SCAN relaxation (4 atoms, 144 k-points, 4 steps): 3 s on 4 vCPUs (Intel Xeon 6975P-C).", "r²SCAN single point with band energies, 2 runs (4 atoms, 144 k-points): 5 s (bands at 3 k-points) and 8 s (bands at 88 k-points) on 4 vCPUs (AMD EPYC).", "Together these used 1.8 vCPU-minutes."]}}